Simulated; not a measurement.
{"title": "The residual resistivity of Ta (bcc) with Ti on sites of Ta, 12.0 for each 100 of all its sites", "composition, at.%": {"Ta": 88.0, "Ti": 12.0}, "the perfect crystal": "Ta (bcc), Im-3m (229)", "series": ["The residual resistivity of Ta (bcc) with Ti on sites of Ta", "The residual resistivity of Ta (bcc) with defects, about 12 for each 100 of all the crystal's sites", "The residual resistivity of metals with Ti on sites of the host, about 12 for each 100 of all the crystal's sites"], "method": "The Kubo–Greenwood formula, summed by our own script on the levels and velocities of plane-wave PAW DFT in VASP 6.6.1, in r²SCAN, PBEsol and LDA, all on structures that PBEsol relaxed at 400 eV on 2×2×2 k-points. Each method has one self-consistent run on each cell, on 8 other inequivalent k-points, at 400 eV, with a Gaussian smearing of 0.1 eV and the PBE PAW datasets Ti_pv and Ta. The runs have no spin, and no moments were tried. A periodic cell conducts perfectly by itself, so each one's conductivity, as a mean over directions, was summed with an added scattering rate η of 0.1 to 0.5 eV (a Lorentzian's half width), and fitted to 1/(ρ + aη) + cη. The result is the cells' mean ρ, and the extrapolation is our own. The atoms are at rest, so it leaves out phonons, as well as grain boundaries, surfaces, spin–orbit coupling and localisation beyond the cell.", "structures found by": "Three supercells of different shapes each had 200 Ta sites. In each, 24 random Ta atoms were replaced by Ti. Each cell was shaken and relaxed on the learned potential PET-MAD, and PBEsol then relaxed its atoms and its cell. The disorder is frozen in, and wasn't annealed. We didn't calculate whether the crystal would hold so much, or would hold it in this form, so a real film may instead have other defects, clusters or a second phase.", "our tests": "We compared about 680 of our results with about 3 defects for each 100 sites, in PBEsol, with the dilute limit by another method and program, which they needn't match exactly. In hosts with ample carriers, about 530 defects with no spin gave a median of 0.99 times that limit, with four fifths between 0.78 and 1.22 times, and all between 0.3 and 2.5. Another 70 weak scatterers, whose limit is under 5 µΩ·cm, gave 0.8 to 2.3 times, and 34 that were run with spin 0.2 to 1.9. In semimetals and other hosts with few carriers, 46 gave 0.1 to 3.3 times. That leaves out the cases that we call unresolved and ten whose guests lay in another place, and no larger amount was compared. The functionals share these errors, so their spread is no bound on them.", "lab check": "This method narrowly passed its lab check on crystals. r²SCAN (or PBEsol, for three with moments) was off by a factor of 1.32 on average, where our limit for passing is 1.35, against the measured residual resistivities of 21 crystals with 2 to 26% of vacancies or solutes. It gave 0.6 to 1.3 times the measured value, but 3.5 times for one nitride whose perfect crystal is unstable. It put in the right order all ten pairs that differ only in amount, and whose measured values differ by over 20%. None had interstitials or exchanged atoms, and none was of NiAl, TiN, Ru, Mo, Rh or Ir.", "doubts": ["Spin–orbit coupling, which these values lack, raised the resistivity of a lone defect of their sort by 35% in our other runs."], "results": {"r²SCAN": {"the residual resistivity, in µΩ·cm": 8.2, "the same from each cell alone, µΩ·cm": [8.5, 8.4, 7.6], "the same from η of 0.2 to 0.6 eV, µΩ·cm": 8.8, "the same for the perfect crystal, which should give zero, µΩ·cm": 0.0, "states at the Fermi level, per eV and atom": 1.3, "the perfect crystal's states there": 1.2}, "PBEsol": {"the residual resistivity, in µΩ·cm": 7.5, "the same from each cell alone, µΩ·cm": [7.9, 7.8, 6.8], "the same from η of 0.2 to 0.6 eV, µΩ·cm": 8.0, "the same for the perfect crystal, which should give zero, µΩ·cm": 0.0, "states at the Fermi level, per eV and atom": 1.4, "the perfect crystal's states there": 1.3}, "LDA": {"the residual resistivity, in µΩ·cm": 7.0, "the same from each cell alone, µΩ·cm": [7.5, 7.0, 6.5], "the same from η of 0.2 to 0.6 eV, µΩ·cm": 7.5, "the same for the perfect crystal, which should give zero, µΩ·cm": 0.0, "states at the Fermi level, per eV and atom": 1.4, "the perfect crystal's states there": 1.3}}, "the methods' range, as % of their mean": 16, "the resistivity over the number of defects for each 100 of all the sites, µΩ·cm": {"r²SCAN": 0.68, "PBEsol": 0.62, "LDA": 0.58}, "each element's rough share of the states at the Fermi level within the atoms' spheres, in r²SCAN, %": {"Ta": 86, "Ti": 14}, "the relaxed cells, in PBEsol": {"density, g/cm³": 15.7, "the perfect crystal's density, g/cm³": 17.1, "swelling over the perfect crystal with as many sites, % by volume (unsure by 0.5 points or more)": -0.8, "the largest principal strain of any cell against the perfect crystal, at equal volumes, % (unsure by up to 2 points)": 0.4, "rms move of the atoms from their sites, Å": 0.02, "shortest and typical distance from an atom of the first element to the nearest of the second, Å": {"Ti–Ti": [2.82, 3.05], "Ti–Ta": [2.8, 2.82], "Ta–Ta": [2.78, 2.81]}}, "the first cell": {"vectors, Å": [[-3.268, -6.539, -13.072], [3.263, -13.072, 6.534], [-14.673, -1.635, 4.893]], "atoms, Å": [["Ti", -1.64, -14.72, -8.18], ["Ti", -13.05, -13.08, -6.55], ["Ti", -13.04, -19.6, -0.01], ["Ti", -9.79, -16.34, -3.27], ["Ti", -14.65, -14.71, -1.65], ["Ti", -9.79, -9.8, -6.55], ["Ti", -1.64, -8.19, -8.17], ["Ti", 0.0, -13.07, -3.27], ["Ti", -6.53, -16.34, 3.27], ["Ti", 0.0, -13.06, 0.01], ["Ti", -14.68, -8.15, -1.65], ["Ti", -13.05, -9.83, 0.0], ["Ti", -3.25, -6.55, -3.27], ["Ti", -3.25, -13.07, 3.27], ["Ti", -13.07, -9.81, 3.25], ["Ti", -11.39, -11.43, 4.92], ["Ti", -3.25, -6.54, 0.0], ["Ti", -6.53, -13.06, 6.52], ["Ti", -9.79, -6.55, 3.26], ["Ti", -6.53, -6.54, 3.26], ["Ti", -1.64, -1.65, -1.64], ["Ti", -9.78, -13.07, 9.79], ["Ti", -6.52, -9.8, 6.52], ["Ti", -1.63, -8.17, 4.9], ["Ta", -9.81, -19.59, -3.29], ["Ta", -8.16, -17.98, -4.91], ["Ta", -6.55, -16.34, -6.54], ["Ta", -6.53, -19.61, -3.27], ["Ta", -4.91, -17.98, -4.91], ["Ta", -3.25, -16.35, -6.53], ["Ta", -1.61, -17.98, -4.91], ["Ta", -14.66, -14.72, -4.91], ["Ta", -14.67, -17.97, -1.64], ["Ta", -13.03, -16.37, -3.28], ["Ta", -11.42, -14.71, -4.91], ["Ta", -9.81, -13.07, -6.56], ["Ta", -8.16, -11.45, -8.17], ["Ta", -6.52, -9.81, -9.8], ["Ta", -4.9, -8.17, -11.46], ["Ta", -11.42, -17.98, -1.64], ["Ta", -8.16, -14.7, -4.91], ["Ta", -6.53, -13.07, -6.53], ["Ta", -4.9, -11.47, -8.17], ["Ta", -3.26, -9.82, -9.82], ["Ta", -8.16, -17.99, -1.64], ["Ta", -6.54, -16.34, -3.28], ["Ta", -4.89, -14.7, -4.93], ["Ta", -3.24, -13.07, -6.54], ["Ta", -1.63, -11.44, -8.18], ["Ta", -4.9, -17.98, -1.64], ["Ta", -3.26, -16.34, -3.28], ["Ta", -1.63, -14.71, -4.93], ["Ta", -0.01, -16.31, -3.27], ["Ta", -16.31, -9.79, -6.53], ["Ta", -14.67, -8.18, -8.19], ["Ta", -14.68, -11.44, -4.91], ["Ta", -13.03, -9.83, -6.55], ["Ta", -11.44, -8.18, -8.19], ["Ta", -13.05, -13.07, -3.3], ["Ta", -11.42, -11.44, -4.9], ["Ta", -8.16, -8.17, -8.18], ["Ta", -6.52, -6.54, -9.81], ["Ta", -13.04, -16.37, -0.01], ["Ta", -11.45, -14.71, -1.64], ["Ta", -9.79, -13.1, -3.27], ["Ta", -8.16, -11.45, -4.91], ["Ta", -6.54, -9.81, -6.54], ["Ta", -4.88, -8.17, -8.17], ["Ta", -3.27, -6.55, -9.82], ["Ta", -11.41, -17.97, 1.63], ["Ta", -9.79, -16.33, -0.02], ["Ta", -8.15, -14.7, -1.63], ["Ta", -6.52, -13.08, -3.28], ["Ta", -4.89, -11.44, -4.91], ["Ta", -3.26, -9.82, -6.54], ["Ta", -8.16, -17.98, 1.62], ["Ta", -6.53, -16.34, 0.01], ["Ta", -4.89, -14.7, -1.63], ["Ta", -3.24, -13.08, -3.28], ["Ta", -1.63, -11.43, -4.91], ["Ta", -3.26, -16.34, -0.01], ["Ta", -1.63, -14.7, -1.63], ["Ta", 0.01, -16.32, 0.0], ["Ta", -14.67, -8.18, -4.9], ["Ta", -13.07, -6.54, -6.54], ["Ta", -14.68, -11.47, -1.66], ["Ta", -13.06, -9.81, -3.27], ["Ta", -11.43, -8.17, -4.91], ["Ta", -9.79, -6.56, -6.54], ["Ta", -13.04, -13.04, 0.0], ["Ta", -11.42, -11.44, -1.66], ["Ta", -9.79, -9.81, -3.29], ["Ta", -8.16, -8.17, -4.9], ["Ta", -6.52, -6.54, -6.54], ["Ta", -4.89, -4.9, -8.17], ["Ta", -13.04, -16.34, 3.27], ["Ta", -11.44, -14.7, 1.63], ["Ta", -9.8, -13.07, 0.0], ["Ta", -8.16, -11.44, -1.64], ["Ta", -6.52, -9.81, -3.28], ["Ta", -4.9, -8.18, -4.91], ["Ta", -3.25, -6.54, -6.52], ["Ta", -9.78, -16.33, 3.27], ["Ta", -8.15, -14.7, 1.63], ["Ta", -6.53, -13.07, -0.01], ["Ta", -4.88, -11.44, -1.63], ["Ta", -3.26, -9.78, -3.27], ["Ta", -1.61, -8.19, -4.92], ["Ta", -4.89, -14.7, 1.63], ["Ta", -3.24, -13.07, 0.01], ["Ta", -1.63, -11.43, -1.63], ["Ta", -0.01, -9.84, -3.27], ["Ta", -1.63, -14.71, 1.64], ["Ta", 1.63, -14.71, 1.66], ["Ta", -16.32, -6.54, -3.29], ["Ta", -13.05, -6.54, -3.28], ["Ta", -11.43, -8.17, -1.64], ["Ta", -9.79, -6.52, -3.28], ["Ta", -8.15, -4.9, -4.91], ["Ta", -13.04, -13.05, 3.26], ["Ta", -11.41, -11.44, 1.64], ["Ta", -9.81, -9.81, 0.0], ["Ta", -8.16, -8.17, -1.64], ["Ta", -6.51, -6.54, -3.27], ["Ta", -4.89, -4.9, -4.91], ["Ta", -11.43, -14.68, 4.9], ["Ta", -9.79, -13.08, 3.26], ["Ta", -8.16, -11.43, 1.64], ["Ta", -6.52, -9.8, -0.01], ["Ta", -4.9, -8.17, -1.64], ["Ta", -1.64, -4.9, -4.9], ["Ta", -9.79, -16.34, 6.52], ["Ta", -8.16, -14.7, 4.9], ["Ta", -6.51, -13.09, 3.28], ["Ta", -4.9, -11.43, 1.63], ["Ta", -3.26, -9.78, 0.0], ["Ta", -1.59, -8.19, -1.64], ["Ta", -4.89, -14.71, 4.9], ["Ta", -1.63, -11.42, 1.64], ["Ta", 0.01, -9.82, 0.01], ["Ta", -1.61, -14.72, 4.9], ["Ta", -0.02, -13.05, 3.26], ["Ta", 1.63, -11.43, 1.64], ["Ta", -14.68, -4.93, -1.64], ["Ta", -14.7, -8.16, 1.62], ["Ta", -13.05, -6.55, 0.0], ["Ta", -11.42, -4.91, -1.64], ["Ta", -11.41, -8.18, 1.62], ["Ta", -9.79, -6.54, 0.01], ["Ta", -8.15, -4.9, -1.63], ["Ta", -6.54, -3.25, -3.27], ["Ta", -9.8, -9.78, 3.26], ["Ta", -8.16, -8.18, 1.62], ["Ta", -6.51, -6.54, 0.01], ["Ta", -4.9, -4.9, -1.64], ["Ta", -3.26, -3.29, -3.27], ["Ta", -11.41, -14.7, 8.16], ["Ta", -9.76, -13.08, 6.55], ["Ta", -8.18, -11.42, 4.88], ["Ta", -6.52, -9.78, 3.28], ["Ta", -4.89, -8.18, 1.63], ["Ta", -1.63, -4.89, -1.64], ["Ta", -8.15, -14.71, 8.17], ["Ta", -4.89, -11.44, 4.89], ["Ta", -3.26, -9.83, 3.27], ["Ta", -1.63, -8.18, 1.66], ["Ta", -0.01, -6.53, 0.01], ["Ta", -3.28, -13.07, 6.51], ["Ta", -1.63, -11.42, 4.91], ["Ta", 0.01, -9.81, 3.27], ["Ta", 0.0, -13.06, 6.54], ["Ta", 1.65, -11.43, 4.9], ["Ta", -14.67, -4.91, 1.63], ["Ta", -13.03, -6.57, 3.26], ["Ta", -11.42, -4.9, 1.62], ["Ta", -9.79, -3.25, -0.03], ["Ta", -13.05, -9.8, 6.54], ["Ta", -11.41, -8.19, 4.9], ["Ta", -8.16, -4.9, 1.62], ["Ta", -6.52, -3.27, -0.01], ["Ta", -11.39, -11.43, 8.13], ["Ta", -9.75, -9.77, 6.52], ["Ta", -8.16, -8.17, 4.89], ["Ta", -4.89, -4.9, 1.63], ["Ta", -3.26, -3.29, 0.0], ["Ta", -8.15, -11.42, 8.16], ["Ta", -4.87, -8.17, 4.89], ["Ta", -3.28, -6.53, 3.25], ["Ta", -1.63, -4.91, 1.64], ["Ta", 0.01, -3.27, 0.0], ["Ta", 0.01, -6.53, 3.26], ["Ta", -13.06, -3.25, 3.26], ["Ta", -13.02, -6.55, 6.52], ["Ta", -11.42, -4.89, 4.89], ["Ta", -9.78, -3.29, 3.26], ["Ta", -8.16, -1.64, 1.63], ["Ta", -8.16, -4.91, 4.89], ["Ta", -6.52, -3.29, 3.28], ["Ta", -4.9, -1.64, 1.63], ["Ta", 0.0, 0.0, 0.0]]}, "run_times": ["relaxations with the learned potential PET-MAD, and not DFT, 4 runs (200 atoms): 27 to 104 s each on 4 vCPUs (AMD EPYC, Intel Xeon).", "PBEsol relaxation, in VASP, 8 runs (200 atoms): 259 to 5,903 s each on 32 vCPUs (AMD EPYC, Intel Xeon).", "r²SCAN single point with optical matrix elements, in VASP, 6 runs (200 atoms): 3,254 to 5,938 s each on 32 vCPUs (AMD EPYC, Intel Xeon).", "PBEsol single point with optical matrix elements, in VASP, 6 runs (200 atoms): 925 to 4,866 s each on 32 vCPUs (AMD EPYC, Intel Xeon).", "LDA single point with optical matrix elements, in VASP, 6 runs (200 atoms): 1,363 to 5,144 s each on 32 vCPUs (AMD EPYC, Intel Xeon)."]}